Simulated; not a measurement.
{"formula": "Y3Ni3Sb4", "space_group": "I-43d", "property": "relaxed structure and formation energy", "method": {"name": "r²SCAN", "program": "dft", "known_error": "On compounds other than oxides and halides in our tests, it missed measured formation enthalpies by 0.06 eV per atom and volumes by 1.6% on average. Its competing phases and elements may have used any of our builds. Put on one zero, their energies agreed within 0.13 meV per atom in nine of ten, but about one magnetic run in fifty ended in another state."}, "notes": ["A learned potential took the relaxation's first steps, and DFT finished it. No distortion of lower symmetry was looked for, except any that an order of spins or orbitals brings, so the crystal may be unstable against one.", "The values with spin–orbit coupling rest on a further run, with no atom moved. All the others leave it out.", "The hull is built from a list of measured and predicted phases of these elements, in the same method. Most of those were relaxed by a learned potential and then loosely by DFT, which in a few left the potential's cell as it was.", "In our tests the cohesive energies of 22 transition metals missed by 0.4 eV per atom on average, and a compound carries its elements' errors in proportion.", "The states at the Fermi level are averaged over about 0.1 eV.", "The formation energy is relative to hcp Y (ferromagnetic in r²SCAN, unlike the real metal; the moments lower that metal by about 40 meV per Y atom), ferromagnetic fcc Ni and rhombohedral Sb.", "Our list of phases has no other structure of this formula, so none was compared."], "structure": {"cell": {"a": 9.473}, "sites": [["Y", "12a", 0.375, 0, 0.25], ["Ni", "12b", 0.875, 0, 0.25], ["Sb", "16c", 0.0689, 0.0689, 0.0689]], "relaxed_in": "r²SCAN", "before_relaxation": {"source": "a calculated one from the Alexandria database", "space_group": "I-43d", "cell": {"a": 9.51}, "sites": [["Y", "12a", 0.375, 0, 0.25], ["Ni", "12b", 0.875, 0, 0.25], ["Sb", "16c", 0.0712, 0.0712, 0.0712]]}}, "values": {"formation_energy_eV_per_atom": -0.875, "energy_above_hull_meV_per_atom": 50, "cohesive_energy_eV_per_atom": 4.52, "band_gap_eV": 0.0, "states_at_fermi_level_per_eV_per_atom": 0.47, "unenhanced_sommerfeld_coefficient_mJ_per_K2_per_mol_of_atoms": 1.11, "density_g_per_cm3": 7.27, "volume_Å3_per_atom": 21.25, "magnetic_order": "none", "formation_energy_with_spin_orbit_eV_per_atom": -0.874, "band_gap_with_spin_orbit_eV": 0.0, "states_at_fermi_level_with_spin_orbit_per_eV_per_atom": 0.48, "dimensions_of_bonding": 3, "is_polar": false, "nearest_neighbours_Å": {"Ni–Sb": 2.6, "Y–Ni": 2.9}, "neighbours": {"Y": "4 Ni at 2.90 Å and 8 Sb (4 at 3.14 and 4 at 3.43 Å)", "Ni": "4 Sb at 2.60 Å and 4 Y at 2.90 Å", "Sb": "3 Ni at 2.60 Å and 6 Y (3 at 3.14 and 3 at 3.43 Å)"}, "shortest_distances_of_other_pairs_Å": {"Sb–Sb": 3.67}, "lowest_mixture_of_other_formulas": [{"formula": "YNiSb", "space_group": "F-43m", "share_of_atoms": 0.6, "formation_energy_eV_per_atom": -0.99, "structure_is_from": "the Materials Project"}, {"formula": "NiSb", "space_group": "P6_3/mmc", "share_of_atoms": 0.2, "formation_energy_eV_per_atom": -0.255, "structure_is_from": "the Materials Project"}, {"formula": "YSb", "space_group": "Fm-3m", "share_of_atoms": 0.2, "formation_energy_eV_per_atom": -1.399, "structure_is_from": "the Materials Project"}], "energy_above_that_mixture_meV_per_atom": 50}, "notes_on_the_results": {"notes": ["The relaxed crystal is itself among the listed phases, one from Alexandria.", "No lower state came from starting with parallel or opposed spins."]}, "run_times": {"relaxation_and_ground_state": ["The learned potential PET-OMat, first guess at the structure, which DFT may not use (20 atoms): 11 s on 4 vCPUs (Intel Xeon).", "r²SCAN single point, 8 runs (20 atoms): from 33 s (108 k-points, light settings) to 85 s (5×5×5 k-mesh, spin-polarised, light settings) on 4 vCPUs (Intel Xeon), summing to 6.7 min.", "r²SCAN single point, 4 runs (spin-polarised, light settings): from 24 s (20 atoms, 5×5×5 k-mesh) to 3.5 min (40 atoms, 64 k-points) on 16 vCPUs (Intel Xeon), summing to 6.7 min.", "r²SCAN relaxation (20 atoms, 5×5×5 k-mesh, 5 steps): 20 s on 16 vCPUs (Intel Xeon).", "r²SCAN single point with band energies, 2 runs (20 atoms, 5×5×5 k-mesh, bands at 29 k-points): 19 to 29 s each on 16 vCPUs (Intel Xeon).", "r²SCAN single point with density of states (20 atoms, 4×4×4 k-mesh, 8×8×8 k-mesh for the density of states): 18 s on 16 vCPUs (Intel Xeon).", "r²SCAN+SOC single point with density of states (20 atoms, 4×4×4 k-mesh, 8×8×8 k-mesh for the density of states): 78 s on 16 vCPUs (Intel Xeon).", "Together these used 3.0 vCPU-hours."]}}